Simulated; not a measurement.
{"formula": "BaAgTeSe3", "space_group": "P2_1/m", "property": "orbital make-up of the electronic states", "method": {"name": "r²SCAN+rVV10, with Löwdin's projections of the states", "program": "our DFT code", "known_error": "In our tests on 61 crystals, our DFT code and VASP agreed within 0.05 eV on a centre and 1 point on a share nine times in ten, but another choice of orbitals often changes a share by 10 to 60% of itself, and typically moves a centre by 0.1 eV, or by 0.3 for an early metal's d and 0.7 for a metal's p."}, "notes": ["Our DFT code projects the states on free atoms' orbitals, made orthogonal by Löwdin's method, and our own script averages over energy, so counts and shares are approximate.", "A shell's centre is the mean energy of the middle 80% of its filled states, over all its element's atoms, and its marks are the means around their 10% and 90% points. Its count includes its share of the bonds, so a formally empty shell has one too.", "Energies are from the Fermi level, and states are counted down to −12 eV, or −17 for Ba 5p, Te 5s, Te 5p and Se 4p. A shell may have gaps between its marks, so its centre is a mean and needn't be a level. Weight in a distant band can pull a mark far out, and the centre too.", "Densities of states are of both spins, and are converged to about 5%, except beside narrow peaks and in dips. Those at the Fermi level are averaged over about 0.1 eV, so beside a steep edge they take in its tail.", "The rest of the states lies in shells that aren't named, such as most elements' outer s, or in no orbital, as between the atoms. Most metals' empty p shells aren't projected on, so their neighbours' counts and shares take in part of that weight.", "The empty d shell of Ba is projected on for the shares, and not for the counts.", "The d shell of Ba is wide enough to take in part of the neighbours' states, so its weight at the Fermi level can be too high.", "These states are calculated without spin–orbit coupling, which would split Ba 5p, Se 4p and Te 5p."], "caution": "The crystal's structure or ground state is in some doubt; see the notes after the results.", "values": {"filled_shells": {"Ag 4d": {"electrons_per_atom": 9.9, "centre_eV": -3.99, "lower_mark_eV": -4.7, "upper_mark_eV": -2.4}, "Ba 5p": {"electrons_per_atom": 6.0, "centre_eV": -13.38, "lower_mark_eV": -13.9, "upper_mark_eV": -12.6}, "Te 5s": {"electrons_per_atom": 1.9, "centre_eV": -11.87, "lower_mark_eV": -15.0, "upper_mark_eV": -5.2}, "Te 5p": {"electrons_per_atom": 3.5, "centre_eV": null, "lower_mark_eV": null, "upper_mark_eV": -0.9}, "Se 4p": {"electrons_per_atom": 4.8, "centre_eV": -2.78, "lower_mark_eV": -5.5, "upper_mark_eV": -1.1}}, "states_at_the_fermi_level_per_eV_per_atom": 0.2, "mean_states_per_eV_per_atom_in_ranges_from_the_fermi_level": {"−1.5 to 0 eV": 0.49, "−0.3 to 0 eV": 0.3, "0 to 0.3 eV": 0.12, "0 to 1.5 eV": 0.23}, "shares_at_the_fermi_level_percent": {"Se 4p": 43, "Te 5p": 41, "Ba 5d": 5, "Ag 4d": 1, "the rest": 9}, "states_at_the_fermi_level_per_eV_per_atom_of_its_element": {"Ag 4d": 0.015, "Ba 5d": 0.063, "Te 5s": 0.006, "Te 5p": 0.49, "Se 4p": 0.17}}, "structure": {"cell": {"a": 7.848, "b": 4.653, "c": 9.692, "beta": 108.94}, "sites": [["Ag", "2e", 0.0996, 0.25, 0.0908], ["Ba", "2e", 0.2574, 0.25, 0.7905], ["Te", "2e", 0.7255, 0.25, 0.6135], ["Se", "2e", 0.0933, 0.25, 0.3824], ["Se", "2e", 0.5549, 0.25, 0.3434], ["Se", "2e", 0.732, 0.25, 0.961]], "relaxed_in": "r²SCAN+rVV10", "starting_structure": "a calculated one from the Alexandria database"}, "ground_state": {"method": "r²SCAN+rVV10", "program": "our DFT code", "energy_above_hull_meV_per_atom": 111, "magnetic_order": "none"}, "notes_on_the_results": {"notes": ["Part of Te 5p lies far down, among the s bands, which pull its lower mark down to −9.2 eV, and can pull its centre too, which comes out at −4.36 eV, so neither is given as a value.", "Within 1.5 eV of the Fermi level the density of states, per eV and atom and averaged over about 0.1 eV, is highest (0.92) at −1.10 eV. It stays above half of that from −2.78 to −0.78 eV, which reaches beyond those 1.5 eV. Within 1.5 eV of the Fermi level it is lowest (0.075) at −0.45 eV.", "The remaining notes are on the crystal's structure and ground state.", "The crystal's strongest bonds, judged by their lengths, formed layers before its relaxation, and now form a three-dimensional network."]}, "run_times": {"this_property": ["Our DFT code, r²SCAN+rVV10 single point with density of states, 2 runs (12 atoms, 160 k-points, 882-point k-mesh for the density of states): 1.9 to 2.1 min each on 16 vCPUs (Intel Xeon).", "Of these, the runs added for the analysis of the shells (methods run: r²SCAN+rVV10) used 31 vCPU-minutes.", "Of these, the runs added for the analysis of the Fermi level (methods run: r²SCAN+rVV10) used 33 vCPU-minutes.", "A calculation may also rest on runs that weren't added for it."]}}